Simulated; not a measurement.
{"formula": "Ba2SiS4", "space_group": "Pnma", "property": "band gap", "method": {"name": "HSE06, without phonons or spin–orbit coupling, but for the values that name the coupling", "program": "dft"}, "notes": ["HSE06's band edges were sought on its k-mesh, at points where the ground state's bands lie at or near their edges, and where its own levels pointed to a narrower gap. So a place that symmetry doesn't fix is usually taken from those bands, and is only rough.", "Coordinates of k are in the reciprocal axes of the conventional cell."], "values": {"band_gap_eV": 4.08, "gap_type": "indirect, but nearly direct", "valence_top_at": "near k = (0.2, 0, 0)", "conduction_bottom_at": "near k = (0, 0, 0.11)", "least_direct_gap_eV": 4.1, "least_direct_gap_at": "near k = (0.12, 0, 0)", "band_gap_with_spin_orbit_eV": 4.08}, "structure": {"cell": {"a": 8.924, "b": 6.758, "c": 12.035}, "sites": [["Ba", "4c", 0.0204, 0.25, 0.1709], ["Ba", "4c", 0.367, 0.25, 0.911], ["Si", "4c", 0.2677, 0.25, 0.5759], ["S", "4c", 0.003, 0.25, 0.9024], ["S", "4c", 0.1911, 0.25, 0.409], ["S", "8d", 0.1747, 0.5058, 0.6475]], "relaxed_in": "r²SCAN+rVV10", "starting_structure": "a calculated one from the Materials Project"}, "ground_state": {"method": "r²SCAN+rVV10", "program": "dft", "energy_above_hull_meV_per_atom": 0, "band_gap_eV": 3.51, "magnetic_order": "none"}, "notes_on_the_results": {"notes": ["At their nearest, the two edges' k-points lie 0.15 Å⁻¹ apart.", "Spin–orbit coupling doesn't change the gap in r²SCAN on this structure, and so is taken not to change HSE06's."], "on_the_method": {"known_error": "In our tests on crystals other than halides to which it gave 4 to 6 eV, HSE06 missed 14 measured band gaps by 0.4 eV on average, nearly always too narrow, and 28 edges of absorption by as much, either way."}}, "run_times": {"this_property": ["HSE06 single point with band energies (28 atoms, 8 k-points, bands at 5 k-points): 32 s on 32 vCPUs (AMD EPYC).", "r²SCAN single point (28 atoms, 18 k-points): 14 s on 4 vCPUs (AMD EPYC).", "r²SCAN single point (28 atoms, 48 k-points): 10 s on 16 vCPUs (AMD EPYC).", "r²SCAN single point with band energies, 3 runs (28 atoms, 18 k-points): from 9 s (bands at 27 k-points) to 18 s (bands at 45 k-points) on 16 vCPUs (AMD EPYC), summing to 38 s.", "r²SCAN+SOC single point with band energies (28 atoms, 18 k-points, with a search for the band edges over many further k-points): 44 s on 16 vCPUs (AMD EPYC).", "Together these used 43 vCPU-minutes.", "Of these, the runs added for a study of the band edges with spin–orbit coupling (methods run: r²SCAN, r²SCAN+SOC) used 25 vCPU-minutes.", "A calculation may also rest on runs that weren't added for it."]}}